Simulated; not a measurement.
{"formula": "Tl2ReI2Cl4", "space_group": "C2/m", "property": "effective masses", "method": {"name": "r²SCAN+rVV10 without spin–orbit coupling or phonons, as the bare bands' conductivity masses, averaged over each edge's carriers at 300 K", "program": "The DFT code and BoltzTraP2 26.3.1"}, "notes": ["A carrier's mass is the harmonic mean over directions.", "The distance to the next band is the least at one k-point, among the states within 0.1 eV of the edge.", "Spin–orbit coupling on its heavy atoms can change the masses markedly.", "The moments are held in their order, which a real crystal may have lost at 300 K. Another order, even of nearly the same energy, can halve or double a heavy mass.", "The remaining notes are on the crystal's structure and ground state.", "Without a U, the gap in r²SCAN+rVV10 of a compound with moments on an open d shell can be several times too narrow.", "With spin–orbit coupling a gap in r²SCAN+rVV10 is usually too narrow, so it needn't be nearer the real one than the gap without.", "The magnetic orders were compared without spin–orbit coupling, which is strong on Re, and can change which is lowest.", "r²SCAN+rVV10 can choose the wrong magnetic order, or give one to a crystal that really has none."], "caution": "Some of these results are doubtful; see the notes after them.", "structure": {"cell": {"a": 12.802, "b": 7.081, "c": 7.187, "beta": 124.34}, "sites": [["Tl", "4i", 0.25, 0, 0.7942], ["Re", "2a", 0, 0, 0], ["I", "4i", 0.2555, 0, 0.3081], ["Cl", "8j", 0.0221, 0.2347, 0.7917]], "relaxed_in": "r²SCAN+rVV10", "starting_structure": "a calculated one from the Alexandria database"}, "values": {"electron_mass_mₑ": 6.0, "electron_masses_by_direction_mₑ": {"along c": 4.2, "along b": 5.3, "normal to the bc plane": 13}, "electron_density_of_states_mass_mₑ": 6.5, "effective_density_of_conduction_states_at_300_K_per_cm3": 4.2e+20, "distance_to_the_next_conduction_band_of_its_spin_eV": 0.0, "hole_mass_mₑ": 1.9, "hole_masses_by_direction_mₑ": {"at 2° from c": 0.86, "along b": 2.8, "at 2° from the normal to the bc plane": 18}, "hole_density_of_states_mass_mₑ": 3.4, "effective_density_of_valence_states_at_300_K_per_cm3": 1.6e+20, "distance_to_the_next_valence_band_of_its_spin_eV": 0.0}, "ground_state": {"method": "r²SCAN+rVV10", "program": "dft", "energy_above_hull_meV_per_atom": 16, "magnetic_order": "antiferromagnetic"}, "notes_on_the_results": {"notes": ["The magnetic cell is twice as large as the crystal's primitive cell. That folds the bands, so the next band can be the same one, brought from another wavevector.", "A check of the slopes at some points suggests that the interpolation makes the electrons about 8% too heavy."], "on_the_method": {"known_error": "We have no test on magnets or on bands as narrow as its electrons', whose masses depend strongly on the functional, and whose real carriers often hop as small polarons."}}, "run_times": {"this_property": ["r²SCAN+rVV10 single point with band energies, 6 runs (18 atoms, 72 k-points, spin-polarised): from 36 s (bands at 42 k-points) to 2.3 min (bands at 256 k-points) on 16 vCPUs, summing to 8.3 min.", "BoltzTraP2, band interpolation and Boltzmann transport (18 atoms, 12 bands, 524 irreducible k-points): 17 s on 4 vCPUs (AMD EPYC).", "Together these used 2.2 vCPU-hours."]}}